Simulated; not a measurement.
{"material": "amorphous SiO₂/largely crystalline HfO₂ with an oxide layer of 75% Al and 25% Hg", "family": "dipole layers between amorphous silica and largely crystalline hafnia", "design": {"dopant": "Al", "codopant": "Hg", "share": 25}, "added_cations_1e14_per_cm2": {"Al": 5.44, "Hg": 1.81}, "method": "Learned potentials made this structure. NEP89 quenched the two films, and PET-MAD relaxed them, and then, with every mass set to 25 u, melted the middle of the stack at 5000 K, held it at 3200 K for 4.5 ps, cooled it to 1400 K in 9 ps and then to 100 K, and relaxed it. r²SCAN at 500 eV (PAW, Γ point, dipole correction) then relaxed it for up to 12 steps, towards 0.12 eV/Å. Atoms tagged 0 stayed where the potentials put them, and those tagged 2 moved as one body. The undoped stacks' and crystalline oxides' values were calculated beforehand in the DFT code, with the same PAW files. A threshold shift is the vacuum step of a blank, which is the same stack with a layer of HfO₂, less this stack's.", "check_against_measurements": "This method missed its check: for six elements, differences between mean shifts were 0.32 V off, where 0.25 was allowed and predicting no change gives 0.44. That supports a large change's direction, and not its size. The other quantities are unchecked. Measured with Al alone, in other stacks: +40 mV for each 10¹⁴/cm² (Suarez-Segovia et al., IEEE Electron Device Letters), and +0.12 V for 0.56 nm of its oxide (Zheng et al., IEEE Transactions on Electron Devices, 2022). No measured shift was compared for Hg.", "limits": "There is no silicon channel, gate metal or fixed charge, and the layer was put at the interface by hand. The potentials have no explicit long-range electrostatics. PET-MAD's energies favour large dipoles more than r²SCAN's do, so it probably exaggerates differences between layers. The slab's free faces can set its gap. The melt's height is fixed by an assumed volume for each oxide, which the added thickness mostly repeats.", "note": "This is one small glass. Its step scatters from glass to glass by 0.6 to 1.2 V, depending on the layer, so only the mean of many is a prediction. A state's shares are as the DFT code divides it among the atoms, and another division would give other shares.", "zero_of_the_shifts": "The blank only adds HfO₂ to HfO₂, which should shift nothing, yet its vacuum step lies 0.26 ± 0.05 V from that of the stack with no layer, for an unknown cause. So the zero of these shifts is unsure by about that much, and those from the blank were mostly more negative than the measured ones.", "threshold_shift_of_all_cells_V": {"mean": -0.363, "standard_error": 0.088, "cells": 101, "mean_from_the_stack_with_no_layer": -0.082}, "r2SCAN": {"vacuum_step_hafnia_less_silica_eV": -1.968, "slab_gap_eV": 2.861, "highest_filled_state_shares": {"Si": 0.04, "O": 0.95, "Hf": 0.0, "Al": 0.0, "Hg": 0.0}, "lowest_empty_state_shares": {"Si": 0.04, "O": 0.46, "Hf": 0.04, "Al": 0.01, "Hg": 0.46}, "threshold_shift_V": -0.115, "largest_force_left_eV_per_angstrom": 1.815, "dopants": {"Al": {"effective_coordination_number": 4.37, "oxygen_bond_angstrom": 1.804, "share_of_its_oxygens_on_Si": 0.5, "share_of_its_oxygens_on_Hf": 0.64}, "Hg": {"effective_coordination_number": 2.03, "oxygen_bond_angstrom": 2.005, "share_of_its_oxygens_on_Si": 0.75, "share_of_its_oxygens_on_Hf": 0.5}}, "Si_O_Si_bridges": 41, "oxygens_on_one_Si": 15, "O_O_bonds": 0}, "structure_from_the_learned_potentials": {"cell_angstrom": [10.5, 10.5, 29.0], "elements": "Si Si Si O O Si O Si O O O O O Si O Si O Si O O O Si O O Si O O O O O Si Si Si O Si Si O Si O O O O Si O Si O O O O O Si Si O O O Si Si O O O Si O O Si O O O O O O O O Hf O O O Hf O O O O O O O O O O O Hf Hf O O O O Hf O Hf Hf Hf Hf Hf O O O O Hf O Hf O Hf Hf O O O O Hf O O Hf O Hf Hf Hf O O Hf Hf O Hf Hf O O O O Hf O O O O O O O O O O Al O Al Hg O O Al O O Al Hg Al O O O O O Al", "tags": "1000001001111010101000100000111111001100000110100011111111101111011010001222122122122221111112211121212112121222112111222112211122122121112212211111111111111111111", "positions_angstrom": [[3.517, 3.148, 12.406], [4.351, 6.326, 9.04], [2.448, 8.462, 8.191], [2.838, 4.144, 6.351], [7.627, 9.33, 5.493], [5.653, 1.527, 7.941], [5.05, 0.842, 9.265], [7.677, 0.293, 6.188], [6.146, 0.677, 6.621], [5.652, 3.225, 17.892], [3.858, 6.449, 14.059], [3.289, 10.278, 11.126], [2.922, 1.949, 13.289], [7.079, 5.138, 6.294], [8.982, 0.677, 12.69], [1.261, 4.443, 6.601], [6.296, 5.588, 14.13], [0.442, 7.311, 6.542], [3.007, 0.216, 15.964], [1.574, 8.473, 6.808], [0.241, 3.421, 5.8], [9.214, 2.897, 6.116], [8.512, 4.921, 12.215], [8.537, 1.519, 5.457], [8.112, 7.9, 6.124], [5.745, 7.101, 8.882], [7.882, 7.853, 7.744], [10.353, 6.924, 7.993], [9.747, 5.312, 10.049], [2.044, 6.924, 12.377], [2.549, 5.88, 11.262], [9.779, 1.136, 11.361], [4.774, 5.188, 14.427], [1.591, 6.156, 9.996], [7.291, 6.694, 8.734], [4.309, 4.074, 7.03], [5.071, 9.327, 15.114], [2.405, 7.148, 13.944], [3.362, 9.729, 8.539], [4.557, 2.524, 7.342], [8.149, 4.062, 5.732], [8.451, 0.153, 7.606], [8.473, 1.536, 8.474], [4.006, 6.289, 10.63], [3.787, 1.11, 10.241], [7.405, 5.312, 7.885], [1.43, 8.886, 9.483], [3.285, 7.091, 8.106], [7.002, 2.208, 8.544], [9.685, 7.836, 5.689], [3.48, 9.202, 15.543], [8.919, 6.134, 11.181], [7.713, 6.71, 10.279], [2.577, 4.34, 11.769], [8.54, 3.111, 13.817], [9.595, 3.746, 12.714], [1.837, 10.282, 10.276], [8.961, 1.149, 9.96], [0.538, 0.132, 11.192], [4.376, 4.826, 8.464], [0.364, 2.612, 16.202], [4.53, 3.925, 13.414], [0.276, 4.456, 13.495], [0.408, 5.718, 9.024], [0.984, 4.418, 8.221], [2.264, 1.253, 9.576], [4.21, 2.412, 11.117], [9.368, 2.627, 7.714], [1.302, 6.574, 14.953], [7.318, 6.586, 5.559], [1.026, 5.926, 5.963], [5.529, 4.662, 6.104], [1.325, 9.673, 19.43], [3.888, 6.352, 21.72], [6.375, 1.106, 23.479], [3.888, 9.852, 21.722], [6.892, 2.88, 19.424], [6.417, 6.352, 21.523], [1.17, 6.348, 21.544], [5.217, 4.639, 19.905], [6.374, 4.604, 23.477], [3.576, 1.098, 23.54], [5.313, 1.132, 19.81], [8.815, 8.1, 23.543], [1.13, 4.599, 23.5], [6.375, 8.109, 23.473], [9.144, 2.845, 21.728], [2.418, 7.893, 19.243], [6.54, 9.921, 19.366], [6.643, 10.086, 15.986], [5.152, 8.214, 19.912], [0.134, 4.509, 19.938], [10.17, 6.377, 17.919], [6.417, 9.859, 21.519], [2.427, 6.349, 23.123], [7.697, 8.163, 19.74], [1.065, 6.313, 19.378], [8.61, 4.9, 17.32], [10.262, 1.097, 22.023], [9.299, 0.981, 18.183], [7.668, 9.85, 23.107], [10.401, 8.042, 19.933], [1.172, 9.85, 21.542], [9.621, 7.321, 11.98], [6.42, 1.086, 17.394], [2.426, 2.848, 23.123], [7.962, 9.712, 17.652], [10.259, 4.597, 22.025], [9.702, 1.526, 15.784], [7.668, 6.35, 23.11], [2.426, 9.849, 23.124], [9.144, 9.848, 21.726], [0.179, 1.1, 19.884], [2.26, 4.929, 18.629], [6.419, 2.848, 21.52], [1.392, 2.976, 19.4], [8.526, 2.875, 18.092], [10.373, 4.166, 16.321], [7.667, 2.846, 23.109], [3.575, 8.099, 23.539], [5.006, 4.602, 22.004], [4.147, 4.598, 17.918], [6.43, 6.432, 19.387], [1.172, 2.844, 21.541], [3.89, 2.851, 21.724], [9.056, 8.072, 18.294], [4.276, 1.134, 17.86], [3.209, 2.715, 18.606], [5.005, 8.103, 22.002], [5.007, 1.102, 22.003], [3.23, 8.208, 16.762], [1.131, 8.101, 23.5], [8.814, 4.596, 23.541], [7.7, 4.806, 19.279], [10.26, 8.1, 22.025], [7.932, 0.978, 19.682], [2.851, 0.115, 18.832], [1.768, 2.677, 15.534], [1.131, 1.101, 23.5], [8.817, 1.096, 23.542], [7.614, 6.716, 17.628], [9.145, 6.349, 21.731], [3.574, 4.601, 23.538], [5.177, 9.571, 17.845], [4.523, 2.114, 15.965], [0.1, 5.373, 14.953], [2.627, 8.729, 14.24], [4.033, 8.135, 18.33], [5.714, 8.662, 12.084], [10.439, 9.701, 17.976], [7.292, 3.965, 16.034], [8.56, 1.231, 14.331], [4.822, 6.493, 18.141], [0.54, 2.168, 17.775], [6.237, 2.54, 16.245], [8.813, 8.559, 13.329], [7.725, 4.71, 14.458], [8.284, 9.825, 14.829], [4.387, 4.784, 15.964], [10.143, 2.712, 11.624], [8.907, 5.802, 15.214], [6.92, 1.386, 15.012], [3.098, 1.728, 14.992]]}, "structure_after_r2SCAN": {"cell_angstrom": [10.5, 10.5, 29.0], "elements": "Si Si Si O O Si O Si O O O O O Si O Si O Si O O O Si O O Si O O O O O Si Si Si O Si Si O Si O O O O Si O Si O O O O O Si Si O O O Si Si O O O Si O O Si O O O O O O O O Hf O O O Hf O O O O O O O O O O O Hf Hf O O O O Hf O Hf Hf Hf Hf Hf O O O O Hf O Hf O Hf Hf O O O O Hf O O Hf O Hf Hf Hf O O Hf Hf O Hf Hf O O O O Hf O O O O O O O O O O Al O Al Hg O O Al O O Al Hg Al O O O O O Al", "tags": "1000001001111010101000100000111111001100000110100011111111101111011010001222122122122221111112211121212112121222112111222112211122122121112212211111111111111111111", "positions_angstrom": [[3.713, 3.14, 12.328], [4.351, 6.326, 9.04], [2.448, 8.462, 8.191], [2.838, 4.144, 6.351], [7.627, 9.33, 5.493], [5.653, 1.527, 7.941], [5.218, 0.754, 9.265], [7.677, 0.293, 6.188], [6.146, 0.677, 6.621], [5.752, 3.131, 17.747], [3.988, 6.53, 14.049], [3.496, 10.296, 11.01], [3.322, 1.802, 13.187], [7.079, 5.138, 6.294], [9.281, 0.57, 12.611], [1.261, 4.443, 6.601], [6.423, 5.662, 14.043], [0.442, 7.311, 6.542], [2.96, 0.169, 15.873], [1.574, 8.473, 6.808], [0.241, 3.421, 5.8], [9.214, 2.897, 6.116], [8.523, 4.841, 12.187], [8.537, 1.519, 5.457], [8.112, 7.9, 6.124], [5.745, 7.101, 8.882], [7.882, 7.853, 7.744], [10.353, 6.924, 7.993], [9.71, 5.252, 9.996], [2.072, 6.778, 12.412], [2.56, 5.78, 11.231], [10.008, 1.065, 11.221], [4.912, 5.238, 14.355], [1.548, 6.085, 10.041], [7.291, 6.694, 8.734], [4.309, 4.074, 7.03], [4.941, 9.446, 14.701], [2.458, 7.003, 13.954], [3.362, 9.729, 8.539], [4.557, 2.524, 7.342], [8.149, 4.062, 5.732], [8.451, 0.153, 7.606], [8.473, 1.536, 8.474], [3.996, 6.277, 10.637], [3.966, 1.213, 10.146], [7.405, 5.312, 7.885], [1.391, 8.73, 9.475], [3.285, 7.091, 8.106], [7.002, 2.208, 8.544], [9.685, 7.836, 5.689], [3.425, 9.178, 15.45], [8.912, 6.069, 11.132], [7.693, 6.703, 10.303], [2.647, 4.233, 11.738], [8.674, 3.02, 13.713], [9.692, 3.681, 12.578], [2.072, 10.228, 9.848], [9.002, 1.112, 9.94], [0.827, 0.187, 10.913], [4.376, 4.826, 8.464], [0.364, 2.478, 15.998], [4.661, 3.994, 13.325], [0.348, 4.453, 13.338], [0.392, 5.711, 9.004], [0.984, 4.418, 8.221], [2.473, 1.365, 9.538], [4.469, 2.469, 11.042], [9.368, 2.627, 7.714], [1.455, 6.376, 15.022], [7.318, 6.586, 5.559], [1.026, 5.926, 5.963], [5.529, 4.662, 6.104], [1.407, 9.574, 19.259], [3.995, 6.264, 21.538], [6.482, 1.017, 23.298], [3.995, 9.763, 21.54], [7.021, 2.765, 19.254], [6.524, 6.264, 21.341], [1.277, 6.26, 21.362], [5.285, 4.574, 19.733], [6.481, 4.515, 23.295], [3.682, 1.01, 23.358], [5.428, 1.026, 19.615], [8.922, 8.011, 23.361], [1.236, 4.51, 23.318], [6.482, 8.02, 23.291], [9.251, 2.757, 21.546], [2.498, 7.784, 19.059], [6.653, 9.808, 19.167], [6.651, 10.026, 15.807], [5.248, 8.17, 19.718], [0.214, 4.42, 19.761], [10.228, 6.259, 17.753], [6.524, 9.77, 21.337], [2.534, 6.261, 22.941], [7.8, 8.081, 19.55], [1.147, 6.21, 19.192], [8.67, 4.803, 17.16], [10.369, 1.008, 21.841], [9.392, 0.864, 17.963], [7.775, 9.762, 22.926], [10.493, 7.949, 19.739], [1.278, 9.762, 21.36], [9.712, 7.182, 11.96], [6.508, 1.012, 17.164], [2.533, 2.759, 22.941], [8.027, 9.61, 17.42], [10.366, 4.508, 21.844], [9.668, 1.398, 15.687], [7.774, 6.261, 22.928], [2.533, 9.761, 22.942], [9.251, 9.759, 21.544], [0.285, 1.011, 19.679], [2.308, 4.808, 18.399], [6.526, 2.76, 21.338], [1.427, 2.885, 19.209], [8.647, 2.788, 17.938], [10.424, 4.038, 16.162], [7.774, 2.758, 22.927], [3.682, 8.011, 23.357], [5.113, 4.513, 21.822], [4.235, 4.515, 17.826], [6.524, 6.348, 19.211], [1.279, 2.755, 21.359], [3.997, 2.762, 21.542], [9.146, 7.972, 18.09], [4.36, 1.065, 17.772], [3.287, 2.595, 18.512], [5.112, 8.015, 21.82], [5.114, 1.013, 21.821], [3.382, 8.104, 16.602], [1.238, 8.012, 23.318], [8.92, 4.508, 23.359], [7.775, 4.71, 19.114], [10.367, 8.011, 21.843], [8.031, 0.857, 19.466], [3.017, -0.098, 18.658], [1.645, 2.492, 15.122], [1.238, 1.012, 23.318], [8.924, 1.007, 23.36], [7.674, 6.624, 17.455], [9.252, 6.26, 21.549], [3.681, 4.512, 23.356], [5.323, 9.454, 17.552], [4.542, 2.048, 15.873], [0.174, 5.27, 14.835], [2.496, 8.645, 14.199], [4.121, 8.068, 18.203], [4.256, 9.955, 12.761], [10.528, 9.601, 17.796], [7.365, 3.891, 15.83], [8.628, 1.173, 14.156], [4.88, 6.414, 18.016], [0.68, 2.025, 17.536], [6.281, 2.496, 16.06], [8.95, 8.462, 13.262], [7.826, 4.687, 14.254], [8.286, 9.708, 14.664], [4.523, 4.744, 15.85], [10.282, 2.665, 11.511], [9.005, 5.747, 15.074], [6.934, 1.304, 14.785], [3.133, 1.687, 14.901]]}, "run_times": ["melt and quench of 2 cells with the learned potential PET-MAD, 64 runs (163 atoms): 2,232 to 5,127 s each on 4 vCPUs (AMD EPYC, Intel Xeon).", "r²SCAN relaxation, 123 runs (163 atoms): 96 to 1,731 s each on 16 vCPUs (AMD EPYC, Intel Xeon).", "HSE06 single point, 3 runs (163 atoms): 412 to 767 s each on 16 vCPUs (AMD EPYC, Intel Xeon)."]}